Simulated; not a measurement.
{"material": "amorphous SiO₂/largely crystalline HfO₂ with an oxide layer of Hg, at 10.9×10¹⁴ cations/cm²", "family": "thinner and thicker dipole layers between amorphous silica and largely crystalline hafnia", "design": {"dopant": "Hg", "codopant": null, "share": 50, "cations": 12}, "added_cations_1e14_per_cm2": {"Hg": 10.88}, "method": "Learned potentials made this structure. NEP89 quenched the two films, and PET-MAD relaxed them, and then, with every mass set to 25 u, melted the middle of the stack at 5000 K, held it at 3200 K for 4.5 ps, cooled it to 1400 K in 9 ps and then to 100 K, and relaxed it. r²SCAN at 500 eV (PAW, Γ point, dipole correction) then relaxed it for up to 12 steps, towards 0.12 eV/Å. Atoms tagged 0 stayed where the potentials put them, and those tagged 2 moved as one body. The undoped stacks' and crystalline oxides' values were calculated beforehand in the DFT code, with the same PAW files. A threshold shift is the vacuum step of a blank, which is the same stack with a layer of HfO₂, less this stack's. The blank's layer has as many cations as this one. What HSE06 adds to the blank is taken from a blank with eight. No cell was tested for whether bonds still join the silica to the hafnia.", "check_against_measurements": "At this dose the method failed its check. With La, Al and Y, mean shifts from the blank were 0.37 V off, where predicting no shift gives 0.29, though the three came out in the measured order. From the stack with no layer, which wasn't the check's zero, they were 0.20 V off. The measured values were interpolated or scaled from other doses, and the other elements and quantities are unchecked at this one. No measured shift was compared for Hg.", "limits": "There is no silicon channel, gate metal or fixed charge, and the layer was put at the interface by hand. The potentials have no explicit long-range electrostatics. PET-MAD's energies favour large dipoles more than r²SCAN's do, so it probably exaggerates differences between layers. The slab's free faces can set its gap. The melt's height is fixed by an assumed volume for each oxide, which the added thickness mostly repeats.", "note": "This is one small glass. Its step scatters from glass to glass by 0.6 to 1.2 V, depending on the layer, so only the mean of many is a prediction. A state's shares are as the DFT code divides it among the atoms, and another division would give other shares.", "zero_of_the_shifts": "The blank only adds HfO₂ to HfO₂, which should shift nothing, yet its vacuum step lies 0.41 ± 0.05 V from that of the stack with no layer, for an unknown cause. So the zero of these shifts is unsure by about that much, and those from the blank were mostly more negative than the measured ones.", "r2SCAN": {"vacuum_step_hafnia_less_silica_eV": -1.106, "slab_gap_eV": 0.922, "highest_filled_state_shares": {"O": 0.83, "Si": 0.0, "Hf": 0.03, "Hg": 0.14}, "lowest_empty_state_shares": {"O": 0.44, "Si": 0.02, "Hf": 0.01, "Hg": 0.53}, "threshold_shift_V": -0.649, "largest_force_left_eV_per_angstrom": 0.419, "dopants": {"Hg": {"effective_coordination_number": 2.23, "oxygen_bond_angstrom": 2.052, "share_of_its_oxygens_on_Si": 0.39, "share_of_its_oxygens_on_Hf": 0.52}}, "Si_O_Si_bridges": 43, "oxygens_on_one_Si": 10, "O_O_bonds": 0}, "structure_from_the_learned_potentials": {"cell_angstrom": [10.5, 10.5, 30.0], "elements": "O Si O Si O O O O O O Si O Si O O O O Si O Si O O O Si O O Si O O O O Si Si Si O O Si O Si O O O O O O O Si Si Si O Si O Si Si O Si O O O O Si O Si Si O O O O O O Si O O Hf O O Hf Hf Hf Hf O Hf O O Hf O Hf Hf Hf Hf O Hf O O O Hf O O Hf Hf O O O O O O O O O O O Hf Hf O O O O O Hf O Hf Hf O Hf Hf O O O Hf O O O O O O O Hf O O O O O O O Hg O Hg Hg O O Hg Hg Hg O O O O O Hg Hg O Hg O Hg O Hg O Hg", "tags": "011100111010010010100100011001100000111000110001110100000111101111111011211212222112122221111221122112222122121211212221211211122221121111121211111111111111111111111111", "positions_angstrom": [[3.092, 1.121, 7.448], [1.288, 9.04, 10.316], [5.366, 5.812, 9.601], [6.285, 9.304, 12.949], [2.183, 6.984, 5.657], [3.866, 6.94, 7.698], [1.588, 2.126, 9.517], [10.486, 8.203, 9.776], [2.507, 9.164, 13.463], [9.058, 6.115, 8.366], [3.372, 9.248, 12.065], [5.565, 9.463, 7.29], [1.804, 0.98, 8.414], [0.291, 5.743, 10.346], [3.583, 2.873, 5.634], [0.832, 9.074, 6.296], [9.616, 2.958, 10.109], [8.568, 6.41, 6.856], [1.804, 10.05, 9.167], [7.041, 9.083, 7.851], [3.903, 4.361, 7.931], [7.036, 3.394, 15.98], [1.005, 6.893, 7.969], [4.42, 4.039, 6.417], [9.868, 6.897, 5.966], [8.902, 5.926, 13.225], [7.578, 10.486, 10.393], [9.535, 0.22, 5.287], [8.294, 2.97, 7.917], [0.309, 1.649, 11.962], [3.495, 0.228, 11.423], [8.001, 0.454, 5.82], [0.483, 0.132, 6.022], [3.167, 1.306, 5.843], [6.786, 10.088, 5.082], [8.024, 4.979, 6.233], [1.708, 5.366, 11.078], [6.525, 5.835, 12.002], [5.995, 4.888, 10.805], [7.524, 7.674, 7.098], [7.779, 2.079, 5.642], [0.487, 0.898, 7.469], [7.164, 9.21, 9.442], [8.764, 5.345, 16.305], [7.997, 10.326, 7.349], [5.934, 3.531, 6.624], [3.774, 6.914, 6.053], [8.11, 2.868, 9.522], [0.58, 2.621, 10.707], [2.654, 8.333, 10.882], [7.532, 3.424, 6.565], [7.221, 8.021, 13.287], [3.947, 5.738, 8.804], [5.308, 9.598, 5.693], [4.627, 8.132, 5.342], [0.841, 7.464, 6.445], [4.285, 0.281, 5.275], [4.866, 3.917, 11.409], [6.735, 10.265, 11.725], [0.768, 9.678, 11.691], [10.084, 0.185, 12.061], [4.343, 5.45, 5.589], [10.394, 6.712, 9.139], [7.361, 6.392, 13.284], [7.248, 4.066, 10.156], [2.072, 6.045, 12.492], [1.455, 3.791, 11.384], [2.791, 5.647, 9.909], [9.134, 0.024, 10.741], [1.712, 0.873, 5.211], [7.09, 5.001, 16.059], [4.848, 1.924, 16.619], [3.667, 3.151, 22.911], [4.183, 6.963, 20.786], [4.88, 1.131, 20.744], [8.868, 8.398, 24.866], [6.59, 2.128, 17.65], [10.164, 3.146, 24.494], [2.253, 8.399, 23.393], [4.916, 3.147, 24.495], [6.388, 10.147, 23.103], [6.56, 10.293, 20.379], [4.984, 8.958, 20.806], [8.917, 6.646, 22.908], [9.626, 10.064, 20.974], [8.867, 1.4, 24.865], [10.164, 6.646, 24.493], [10.166, 10.146, 24.494], [7.501, 1.397, 23.39], [4.133, 3.167, 20.641], [2.422, 1.526, 21.313], [8.713, 2.945, 20.7], [10.442, 2.424, 18.812], [8.916, 10.146, 22.908], [3.618, 8.4, 24.869], [10.085, 0.42, 17.95], [9.361, 10.448, 13.447], [3.618, 4.903, 24.87], [2.252, 4.9, 23.394], [9.478, 6.286, 20.618], [7.521, 1.37, 21.312], [0.808, 4.897, 24.916], [3.618, 1.4, 24.868], [8.868, 4.898, 24.866], [1.139, 6.649, 23.105], [4.974, 5.042, 20.861], [8.918, 3.147, 22.907], [6.061, 8.396, 24.914], [7.879, 3.356, 18.903], [6.39, 3.146, 23.105], [0.713, 10.26, 19.66], [4.916, 10.146, 24.495], [1.289, 8.236, 19.354], [8.437, 1.223, 17.003], [6.06, 1.396, 24.916], [6.207, 10.301, 14.227], [1.139, 3.147, 23.106], [1.139, 10.149, 23.106], [7.502, 4.897, 23.39], [5.472, 3.269, 19.087], [2.251, 1.398, 23.394], [6.566, 5.052, 19.4], [7.749, 8.815, 21.265], [7.501, 8.397, 23.391], [3.39, 10.259, 20.749], [10.202, 1.618, 21.209], [1.6, 4.467, 16.162], [3.667, 10.148, 22.91], [4.915, 6.646, 24.494], [6.388, 6.646, 23.103], [3.668, 6.65, 22.91], [2.39, 4.505, 21.301], [5.766, 6.938, 19.532], [0.81, 8.397, 24.918], [7.708, 4.776, 21.224], [10.357, 8.159, 20.866], [1.186, 2.994, 20.508], [10.206, 4.38, 20.758], [2.729, 3.087, 19.201], [0.81, 1.396, 24.918], [6.264, 5.493, 17.346], [6.06, 4.896, 24.916], [2.491, 8.38, 21.23], [8.582, 10.438, 19.372], [3.656, 8.95, 15.028], [0.422, 6.422, 19.138], [9.461, 7.154, 17.111], [2.449, 5.324, 17.835], [7.28, 1.479, 9.802], [6.208, 0.353, 18.528], [2.006, 1.819, 15.216], [9.829, 3.815, 17.384], [5.412, 7.978, 17.87], [4.851, 8.666, 12.471], [8.266, 6.252, 19.138], [0.023, 8.806, 17.674], [3.343, 2.676, 14.019], [3.006, 9.607, 18.861], [9.2, 3.905, 13.816], [8.988, 1.46, 14.881], [4.967, 9.233, 16.448], [4.938, 1.392, 14.274], [6.694, 5.807, 14.694], [4.207, 2.066, 11.388], [0.758, 0.904, 16.45], [3.748, 0.6, 17.657], [3.011, 6.846, 19.158], [1.906, 5.217, 14.298]]}, "structure_after_r2SCAN": {"cell_angstrom": [10.5, 10.5, 30.0], "elements": "O Si O Si O O O O O O Si O Si O O O O Si O Si O O O Si O O Si O O O O Si Si Si O O Si O Si O O O O O O O Si Si Si O Si O Si Si O Si O O O O Si O Si Si O O O O O O Si O O Hf O O Hf Hf Hf Hf O Hf O O Hf O Hf Hf Hf Hf O Hf O O O Hf O O Hf Hf O O O O O O O O O O O Hf Hf O O O O O Hf O Hf Hf O Hf Hf O O O Hf O O O O O O O Hf O O O O O O O Hg O Hg Hg O O Hg Hg Hg O O O O O Hg Hg O Hg O Hg O Hg O Hg", "tags": "011100111010010010100100011001100000111000110001110100000111101111111011211212222112122221111221122112222122121211212221211211122221121111121211111111111111111111111111", "positions_angstrom": [[3.092, 1.121, 7.448], [1.311, 9.035, 10.349], [5.368, 5.815, 9.597], [6.372, 9.108, 12.816], [2.183, 6.984, 5.657], [3.866, 6.94, 7.698], [1.571, 2.117, 9.532], [10.519, 8.197, 9.796], [2.533, 8.582, 13.525], [9.058, 6.115, 8.366], [3.385, 8.995, 12.184], [5.565, 9.463, 7.29], [1.804, 0.98, 8.414], [0.274, 5.714, 10.318], [3.583, 2.873, 5.634], [0.832, 9.074, 6.296], [9.597, 2.922, 10.125], [8.568, 6.41, 6.856], [1.84, 10.086, 9.239], [7.041, 9.083, 7.851], [3.903, 4.361, 7.931], [7.488, 3.651, 15.856], [1.005, 6.893, 7.969], [4.42, 4.039, 6.417], [9.868, 6.897, 5.966], [8.788, 5.48, 12.912], [7.574, 10.47, 10.374], [9.535, 0.22, 5.287], [8.294, 2.97, 7.917], [0.285, 1.646, 11.984], [3.422, 0.1, 11.998], [8.001, 0.454, 5.82], [0.483, 0.132, 6.022], [3.167, 1.306, 5.843], [6.786, 10.088, 5.082], [8.024, 4.979, 6.233], [1.691, 5.344, 11.043], [6.268, 5.555, 12.086], [5.888, 4.745, 10.726], [7.524, 7.674, 7.098], [7.779, 2.079, 5.642], [0.487, 0.898, 7.469], [7.178, 9.187, 9.442], [8.93, 5.761, 16.296], [7.997, 10.326, 7.349], [5.934, 3.531, 6.624], [3.774, 6.914, 6.053], [8.104, 2.85, 9.512], [0.566, 2.623, 10.713], [2.672, 8.295, 10.873], [7.532, 3.424, 6.565], [7.407, 7.836, 12.866], [3.947, 5.738, 8.804], [5.308, 9.598, 5.693], [4.627, 8.132, 5.342], [0.841, 7.464, 6.445], [4.285, 0.281, 5.275], [4.698, 3.714, 11.007], [6.691, 10.238, 11.69], [0.767, 9.637, 11.751], [10.091, 0.176, 12.03], [4.343, 5.45, 5.589], [10.394, 6.713, 9.131], [7.334, 6.232, 13.1], [7.242, 4.037, 10.165], [2.051, 6.066, 12.428], [1.437, 3.781, 11.403], [2.775, 5.647, 9.89], [9.133, -0.006, 10.738], [1.712, 0.873, 5.211], [7.326, 5.295, 16.064], [5.143, 2.246, 16.616], [3.774, 3.478, 22.911], [4.28, 7.262, 20.79], [4.99, 1.396, 20.777], [8.974, 8.724, 24.866], [6.764, 2.362, 17.774], [10.271, 3.473, 24.494], [2.36, 8.726, 23.393], [5.023, 3.474, 24.495], [6.494, 10.474, 23.104], [6.653, 10.587, 20.451], [5.079, 9.234, 20.791], [9.023, 6.973, 22.908], [9.766, 10.405, 20.993], [8.974, 1.726, 24.866], [10.271, 6.973, 24.494], [10.272, 10.473, 24.495], [7.608, 1.724, 23.39], [4.28, 3.471, 20.702], [2.55, 1.873, 21.302], [8.816, 3.272, 20.75], [10.738, 2.745, 18.73], [9.023, 10.472, 22.908], [3.725, 8.726, 24.869], [10.345, 0.783, 18.041], [9.275, 10.431, 13.378], [3.724, 5.23, 24.87], [2.358, 5.227, 23.394], [9.567, 6.605, 20.596], [7.639, 1.682, 21.309], [0.915, 5.224, 24.916], [3.724, 1.727, 24.868], [8.974, 5.225, 24.866], [1.246, 6.976, 23.105], [5.106, 5.358, 20.849], [9.024, 3.474, 22.907], [6.168, 8.723, 24.914], [8.116, 3.659, 18.859], [6.496, 3.473, 23.105], [0.918, 10.59, 19.729], [5.022, 10.473, 24.495], [1.423, 8.527, 19.37], [8.565, 1.374, 16.949], [6.167, 1.723, 24.916], [6.432, 9.939, 14.212], [1.245, 3.474, 23.106], [1.246, 10.476, 23.106], [7.609, 5.224, 23.39], [5.714, 3.47, 19.219], [2.358, 1.725, 23.394], [6.693, 5.349, 19.407], [7.879, 9.151, 21.235], [7.608, 8.724, 23.391], [3.465, 10.578, 20.754], [10.325, 1.978, 21.18], [1.669, 4.722, 16.159], [3.774, 10.475, 22.91], [5.022, 6.973, 24.494], [6.494, 6.973, 23.103], [3.774, 6.977, 22.91], [2.513, 4.858, 21.301], [5.798, 7.195, 19.409], [0.916, 8.724, 24.918], [7.827, 5.114, 21.208], [10.455, 8.472, 20.829], [1.336, 3.352, 20.494], [10.315, 4.704, 20.695], [2.932, 3.454, 19.224], [0.916, 1.723, 24.918], [6.385, 5.518, 17.31], [6.167, 5.223, 24.916], [2.598, 8.684, 21.212], [8.798, 10.846, 19.355], [3.635, 8.916, 15.12], [0.496, 6.743, 19.074], [9.577, 7.576, 17.144], [2.56, 5.63, 17.816], [7.282, 1.459, 9.801], [6.349, 0.594, 18.56], [2.259, 1.927, 15.201], [10.045, 4.259, 17.456], [5.396, 8.351, 17.865], [4.919, 8.463, 12.443], [8.348, 6.584, 19.109], [0.22, 9.185, 17.695], [3.778, 2.521, 14.054], [3.161, 9.952, 18.829], [8.598, 3.721, 13.972], [8.921, 0.818, 15.086], [4.93, 9.586, 16.427], [5.208, 1.082, 14.358], [6.835, 5.98, 14.661], [4.134, 1.874, 11.493], [0.77, 1.23, 16.312], [3.898, 1.017, 17.692], [3.091, 7.149, 19.16], [1.884, 5.4, 14.281]]}, "run_times": ["melt and quench of 2 cells with the learned potential PET-MAD, 64 runs (168 atoms): 2,185 to 7,542 s each on 4 vCPUs (AMD EPYC, Intel Xeon).", "r²SCAN relaxation, 117 runs (168 atoms): 182 to 1,627 s each on 16 vCPUs (AMD EPYC, Intel Xeon).", "HSE06 single point, 3 runs (168 atoms): 560 to 1,955 s each on 16 vCPUs (AMD EPYC, Intel Xeon)."]}